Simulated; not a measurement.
{"formula": "KPuSnCl6", "space_group": "P4_2nm", "property": "magnetic ground state among collinear orders", "method": {"name": "r²SCAN+U (U = 1 eV on Pu)", "program": "dft", "known_error": "Our tests don't give its error for the magnetic order of a compound of Np or Pu, and it can choose the wrong order, or give one to a crystal that really has none."}, "notes": ["The moments are spins alone, and a site's is that within a sphere whose radius is about 0.4 of its atom's shortest bond.", "The values with spin–orbit coupling rest on a further run, with no atom moved and the spins started along c. All the others leave it out. A small change in an actinide's spin doesn't show that the coupling matters little.", "The moments on plutonium are the spins alone, without the orbital moment, which opposes the spin and is usually as large or larger. The real moments on plutonium, and their order, may be quite different, or they may vanish. With five 5f electrons plutonium's real moment is about 1 μB at most, and with six it is zero, so a larger spin here doesn't mean a larger real moment.", "With spin–orbit coupling a gap in r²SCAN+U is usually too narrow, so it needn't be nearer the real one than the gap without."], "caution": "Some of these results are doubtful; see the notes after them.", "structure": {"cell": {"a": 6.73, "c": 13.192}, "sites": [["K", "2a", 0, 0, 0], ["Pu", "2a", 0, 0, 0.3343], ["Sn", "2a", 0, 0, 0.6687], ["Cl", "4c", 0.1815, 0.1815, 0.4942], ["Cl", "4c", 0.2009, 0.2009, 0.1855], ["Cl", "4c", 0.21, 0.21, 0.8209]], "relaxed_in": "r²SCAN+U (U = 1 eV on Pu)", "starting_structure": "a calculated one from the Alexandria database"}, "values": {"magnetic_order": "ferromagnetic", "kind_of_order_is_decided_in_this_method": false, "net_moment_μB_per_formula_unit": 5.0, "magnetisation_T": 0.2, "site_moments_μB": {"Pu": 4.72}, "with_spin_orbit": {"sizes_of_spin_moments_μB": {"Pu": 4.56}, "net_spin_moment_μB_per_formula_unit": 4.85}, "without_it_on_the_same_k_points": {"sizes_of_spin_moments_μB": {"Pu": 4.72}, "net_spin_moment_μB_per_formula_unit": 5.0}, "list_of_orders": [{"order": "parallel spins", "energy_meV_per_magnetic_atom": 0}, {"order": "spins opposed in all of the Pu–Pu pairs at 6.73 Å and all at 8.13 Å", "energy_meV_per_magnetic_atom": 0.0}, {"order": "spins opposed in all of the Pu–Pu pairs at 6.73 Å and half at 8.13 Å", "energy_meV_per_magnetic_atom": 0.0}, {"order": "spins opposed in half of the Pu–Pu pairs at 6.73 Å and half at 8.13 Å", "energy_meV_per_magnetic_atom": 0.1}]}, "ground_state": {"method": "r²SCAN+U", "program": "dft", "energy_above_hull_meV_per_atom": 53}, "notes_on_the_results": {"notes": ["By their coarse meshes of k-points, the list's energies can be several meV off.", "The lowest orders that were compared lie within 1 meV per magnetic atom of each other, so in this method the crystal would order only below about 10 K, if at all, unless other pairs of spins couple more strongly.", "The magnetic order is undecided, since the lowest states are too close to rank with confidence. One of them has opposed spins and no net moment, and the values are for another.", "This is the lowest state found from seven collinear starts. The list's distances and energies, per Pu, are from rougher runs with fewer k-points, on the structure relaxed from parallel spins. With the full k-points, and relaxed only where that promised a gain, the best other state lies within 0.1 meV per Pu of it. The list leaves out further states, from +0.1 up.", "The electrons with a U may settle in several states, and this is the lowest that a search found in this cell."]}}